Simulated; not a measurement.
{"formula": "Na2RaU2O7", "space_group": "I4/mmm", "property": "refractive index and optical absorption", "method": {"name": "r²SCAN+U by independent particles, moved to HSE06's gap, without excitons, local fields, phonons or spin–orbit coupling", "program": "dft", "known_error": "We have no test on magnets, and in our tests on 54 other crystals with direct gaps over 1.2 eV, it missed the refractive index measured below the gap by 3% on average."}, "notes": ["In a magnet one shift for all transitions is crude, and those within an ion's own shell, which colour many such crystals, are missing. With uranium, spin–orbit coupling could lower the edge by anything from almost nothing to about 1.2 eV, and no value from this spectrum is corrected for that. If p, d or f levels of uranium form a band edge, spin–orbit coupling mixes them, which can brighten a weak or forbidden transition, though not one that parity forbids, and can shrink the spread between polarisations. r²SCAN+U misplaces the f levels of uranium, so the transitions from or to them are unreliable.", "Spin–orbit coupling, which is left out, splits a partly filled f shell, and may change the gap and this spectrum markedly.", "The onsets share the error of HSE06's gap. We have no test on such magnets, and in our tests on four magnetic dioxides of actinides HSE06 missed the measured gap by 0.3 eV on average.", "The remaining notes are on the crystal's structure and ground state.", "Nearly all the compounds of Ra from which the hull is built are copies of like elements' compounds, so a missing competing phase is likelier than usual.", "The ground state's moments on uranium are the spins alone, without the orbital moments that spin–orbit coupling brings. The real moments on uranium, and their order, may be quite different, or they may vanish.", "In our tests on UO₂, CeO₂ and CeF₃, the gap in r²SCAN+U was about 1 to 3 eV too narrow (against the measured gaps in Chen and Kaltsoyannis, J. Phys. Chem. C 126, 11426, 2022; Lukens et al., Chemical Science, 2023; and Itoh et al., Journal of Luminescence, 2009).", "With spin–orbit coupling a gap in r²SCAN+U is usually too narrow, so it needn't be nearer the real one than the gap without.", "r²SCAN+U can choose the wrong magnetic order, or give one to a crystal that really has none."], "values": {"refractive_index_at_long_wavelengths": 1.95, "electronic_permittivity": 3.79, "refractive_index_at_589_nm": 1.99, "refractive_index_at_589_nm_by_polarisation": {"across c": 1.98, "along c": 2.01}, "birefringence_at_long_wavelengths": 0.033, "birefringence_at_589_nm": 0.03, "abbe_number": 31, "onset_of_direct_absorption_at_1_per_μm_eV": 4.98, "onset_above_band_gap_eV": 1.17, "onset_of_direct_absorption_at_10_per_μm_eV": 5.24, "direct_absorption_at_589_nm_per_μm": 0, "efficiency_of_an_ideal_solar_cell_0.5_μm_thick_by_direct_absorption_percent": 0.1}, "structure": {"cell": {"a": 4.394, "c": 19.942}, "sites": [["Na", "4d", 0, 0.5, 0.25], ["Ra", "2a", 0, 0, 0], ["U", "4e", 0, 0, 0.389], ["O", "2b", 0, 0, 0.5], ["O", "4e", 0, 0, 0.2886], ["O", "8g", 0, 0.5, 0.1023]], "relaxed_in": "r²SCAN+U (U = 1 eV on uranium)", "starting_structure": "a guess, made by putting other elements into another crystal's structure, with its cell estimated from like compounds, by learned potentials and a fit to DFT's volumes"}, "ground_state": {"method": "r²SCAN+U", "program": "dft", "energy_above_hull_meV_per_atom": 3, "magnetic_order": "antiferromagnetic"}, "notes_on_the_results": {"notes": ["Every transition is moved up by 1.32 eV, which makes the least direct gap 3.84 eV, as in HSE06. The band gap in HSE06 is 3.81 eV, and without phonons nothing is absorbed between the two.", "The transition across r²SCAN+U's least direct gap is forbidden or nearly so: its Kane energy 2|p|²/m is under 0.01 eV. The first transition at that point whose mean Kane energy is 1 eV or more lies 1.39 eV higher.", "Direct absorption that is under 1 per μm, but can still matter in a thick piece, begins at the least direct gap of 3.84 eV.", "Some polarisation reaches 1 per μm at 4.96 eV, and at 5.32 eV all of them do, a spread of 0.36 eV. By axis, it is first reached at 4.96 eV across c and 5.32 eV along c. In between, the strongest absorption falls back to 1.0 per μm, at 5.10 eV.", "Up to 11 eV, the mean ε₂, smoothed by 0.1 eV, has peaks of 4.7 at 5.8 eV, 4.4 at 8.1 eV, 4.2 at 8.7 eV and 4.0 at 9.9 eV."]}, "run_times": {"this_property": ["HSE06 single point with band energies, 2 runs (24 atoms, 15 k-points, bands at 2 k-points, spin-polarised): 3.0 to 3.2 min each on 32 vCPUs (Intel Xeon).", "PBEsol+U single point, 2 runs (24 atoms, 15 k-points, spin-polarised): 35 s each on 4 vCPUs (Intel Xeon).", "PBEsol+U search for the lowest filling of the orbitals (24 atoms, 15 k-points, spin-polarised, light settings): 27 s on 4 vCPUs (Intel Xeon).", "r²SCAN+U single point with independent-particle optics, 2 runs (24 atoms, 100 k-points, spin-polarised): 44 s (1 k-point for the optics, 98 empty bands) and 35 min (137 empty bands, k·p interpolation between the k-points) on 16 vCPUs (Intel Xeon).", "Together these used 13 vCPU-hours."]}}